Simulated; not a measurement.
{"formula": "CoAs3", "space_group": "Im-3", "property": "relaxed structure and ground state", "method": {"name": "r²SCAN", "program": "VASP 6.6.1", "in_general": "The crystal is relaxed with density functional theory in VASP, a plane-wave PAW code, using r²SCAN, a meta-GGA functional, with spin. DFT starts from a learned potential's guess (PET-MAD or PET-OMat) where that lies near the starting structure, and from the starting structure too where the guess goes far. A few collinear magnetic orders are tried wherever a moment survives, and the relaxation keeps the starting symmetry unless such an order lowers it. All this is at 0 K, for perfectly ordered crystals, without zero-point energy, spin–orbit coupling, a Hubbard U or long-range dispersion forces. VASP gives the energies, forces and stresses, and our own optimiser moves the atoms and the cell, with the stress corrected for the finite cutoff.", "caveats": ["r²SCAN puts the magnetic metals Cr, Fe and Co too low in energy beside many of their compounds, so one that has been made can seem unstable, most of all where that element is among its competing phases. In our tests, the formation energies of CoSb, Co₂P, Zr₂Co, HfCo₂, FeGe, FeSi and Cr₃Si lay about 0.1 to 0.2 eV per atom above measured ones, but those of Pt's alloys with Cr or Fe (CrPt₃, FePt, FePt₃ and Fe₃Pt) lay about as far below."]}, "notes": ["r²SCAN puts the magnetic metals Cr, Fe and Co too low in energy beside many of their compounds, so one that has been made can seem unstable, most of all where that element is among its competing phases. In our tests, the formation energies of CoSb, Co₂P, Zr₂Co, HfCo₂, FeGe, FeSi and Cr₃Si lay about 0.1 to 0.2 eV per atom above measured ones, but those of Pt's alloys with Cr or Fe (CrPt₃, FePt, FePt₃ and Fe₃Pt) lay about as far below."], "structure": {"cell": {"a": 8.199}, "sites": [["Co", "8c", 0.25, 0.25, 0.25], ["As", "24g", 0, 0.1508, 0.3416]], "relaxed_in": "r²SCAN", "starting_structure": "a measured one from the Crystallography Open Database", "before_relaxation": {"space_group": "Im-3", "cell": {"a": 8.195}, "sites": [["Co", "8c", 0.25, 0.25, 0.25], ["As", "24g", 0, 0.1503, 0.3431]]}}, "values": {"volume_Å3_per_atom": 17.22, "density_g_per_cm3": 6.84, "formation_energy_eV_per_atom": -0.287, "cohesive_energy_eV_per_atom": 3.6, "band_gap_eV": 0.17, "least_direct_gap_eV": 0.17, "magnetic_order": "none"}, "measured": ["Measured at an unlisted temperature: a = 8.195 Å (Mandel and Donohue, Acta Crystallographica B 27, 2288, 1971; COD 2106188). The relaxed volume is 0.1% larger. In the measured cell, the relaxed fractional coordinates put every atom within 0.02 Å of its measured place."], "notes_on_the_results": {"notes": ["Relaxed CoAs₃: space group Im-3, 16 atoms in the primitive cell, 17.22 Å³ per atom, 6.84 g/cm³", "Neighbours: Co has 6 As at 2.33 Å [CoAs₆ octahedron, angles 85 to 95°]. As has 2 Co at 2.33 Å and 2 As at 2.47 and 2.60 Å.", "Formation energy: −0.287 eV per atom, from ferromagnetic fcc Co (space group Fm-3m, lower in r²SCAN than its usual form) and black As (space group Cmce, not its usual form).", "Magnetism: no moments survive from a start with parallel spins.", "Band gap (r²SCAN): 0.17 eV, direct, at Γ."]}, "run_times": {"this_calculation": ["VASP, r²SCAN single point, 5 runs (16 atoms): from 2.5 min (32 k-points, light settings) to 8.2 min (128 k-points) on 4 vCPUs (Intel Xeon), summing to 28 min.", "The learned potential PET-OMat, finite-difference Hessian to precondition DFT's relaxation (16 atoms): 8 s on 4 vCPUs (AMD EPYC).", "VASP, r²SCAN relaxation (16 atoms, 32 k-points, 3 steps): 5.5 min on 16 vCPUs (Intel Xeon).", "VASP, r²SCAN single point with band energies (16 atoms, 5×5×5 k-mesh, bands at 53 k-points): 12 min on 16 vCPUs (AMD EPYC).", "Together these used 6.6 vCPU-hours."]}}